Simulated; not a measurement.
{"formula": "CsCrP2O7", "space_group": "P2_1/c", "property": "altermagnetism and spin splitting", "method": {"name": "r²SCAN+U (U = 1 eV on Cr)", "program": "dft", "known_error": "Its classing of a given order agreed with a second analysis for all 137 antiferromagnets in our tests, so it is as sure as the calculated order and structure."}, "notes": ["The remaining notes are on the crystal's structure and ground state.", "In our tests on oxides, the gap in r²SCAN with a U missed measured ones by 0.5 eV on average, and was about as often too wide as too narrow.", "r²SCAN+U can choose the wrong magnetic order, or give one to a crystal that really has none."], "values": {"is_altermagnet": false, "largest_spin_moment_within_a_sphere_μB": 2.42, "best_other_order_less_best_altermagnet_meV_per_magnetic_atom": -0.8}, "structure": {"cell": {"a": 7.689, "b": 9.898, "c": 8.348, "beta": 104.98}, "sites": [["Cs", "4e", 0.197, 0.2049, 0.04], ["Cr", "4e", 0.2407, 0.6016, 0.2592], ["P", "4e", 0.1292, 0.5947, 0.8335], ["P", "4e", 0.4232, 0.6264, 0.6827], ["O", "4e", 0.0173, 0.0031, 0.7673], ["O", "4e", 0.0935, 0.738, 0.7652], ["O", "4e", 0.1548, 0.5846, 0.0172], ["O", "4e", 0.3151, 0.5459, 0.7964], ["O", "4e", 0.318, 0.6022, 0.5059], ["O", "4e", 0.3889, 0.0668, 0.7698], ["O", "4e", 0.434, 0.7255, 0.2361]], "relaxed_in": "r²SCAN+U (U = 1 eV on Cr)", "starting_structure": "a calculated one from the Materials Project"}, "ground_state": {"method": "r²SCAN+U", "program": "dft", "energy_above_hull_meV_per_atom": 0, "magnetic_order": "antiferromagnetic"}, "notes_on_the_results": {"notes": ["In the calculated order, spins are opposed in all of the Cr–Cr pairs at 5.10 Å and in all at 5.27 Å. The real crystal's pattern can be another.", "It isn't an altermagnet, since an inversion takes one spin's atoms to the other's, which makes the two spins' bands the same at every k-point. Of the orders that were searched, the best altermagnet lies 0.8 meV per Cr higher. That compares the best order of each sort on the structure and k-points of the search's rougher runs, and so leaves out what each gains by relaxing."]}}